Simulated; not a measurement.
{"formula": "Ta3N5", "space_group": "Cmcm", "property": "the optical frequencies, with the atoms that move in each", "method": {"name": "lattice dynamics at Γ, starting from the crystal as relaxed in RPBE", "program": "our DFT code", "run_in": "RPBE", "as_run": ["Our DFT code calculated the vibrations at Γ by perturbation theory in RPBE, for the relaxed crystal."], "in_general": "The harmonic frequencies at the zone centre of the primitive cell are calculated in the ground state's own method and magnetic order, for a metal or an insulator. They leave out the longitudinal shift, anharmonicity and the rest of the zone, so they can't show that a crystal is stable. Against 15 or more crystals' measurements, r²SCAN's and HSE06's highest frequency was typically 2 or 3% off, more if soft. Our DFT code gives the force constants, or VASP the forces on displaced atoms, from which our own scripts take them. The scripts impose the crystal's symmetry and the acoustic sum rule, and find the modes."}, "notes": ["Our DFT code calculated the vibrations at Γ by perturbation theory in RPBE, for the relaxed crystal."], "structure": {"cell": {"a": 3.92, "b": 10.355, "c": 10.397}, "sites": [["Ta", "4c", 0, 0.1976, 0.25], ["Ta", "8f", 0, 0.1332, 0.5593], ["N", "4c", 0, 0.7627, 0.25], ["N", "8f", 0, 0.0468, 0.119], ["N", "8f", 0, 0.3087, 0.0742]], "relaxed_in": "RPBE", "starting_structure": "a measured one from the Crystallography Open Database"}, "values": {"lowest_optical_vibration_at_Γ_in_cm⁻¹": 80, "highest_vibration_at_Γ_without_the_longitudinal_shift_in_cm⁻¹": 851}, "notes_on_the_results": {"notes": ["Optical vibrations at Γ in cm⁻¹, each with the element that has the largest share of its kinetic energy: 80 (93% Ta), 81 (93% Ta), 82 (96% Ta), 88 (99% Ta), 97 (97% Ta), 108 (99% Ta), 114 (99% Ta), 116 (98% Ta), 128 (99% Ta), 145 (94% Ta), 157 (90% Ta), 172 (97% Ta), 182 (92% Ta), 192 (100% N), 221 (97% Ta), 244 (84% N), 247 (97% N), 255 (96% Ta), 278 (95% N), 294 (90% N), 298 (94% N), 298 (95% N), 368 (96% N), 376 (96% N), 424 (95% N), 443 (95% N), 472 (98% N), 485 (98% N), 487 (97% N), 495 (100% N), 502 (98% N), 516 (97% N), 526 (97% N), 549 (99% N), 551 (98% N), 576 (99% N), 576 (100% N), 653 (99% N), 659 (96% N), 660 (99% N), 700 (99% N), 741 (99% N), 808 (99% N), 820 (99% N), 851 (100% N). In a polar crystal these are the transverse frequencies.", "Each element's frequency in cm⁻¹, if one of its atoms moved in every primitive cell, all in step, with the other atoms held, as a root mean square over sites and directions: Ta 161 and N 529. That leaves out the forces between an atom and its own copies, the nearest 3.9 Å away, so an atom that moved alone could be far faster. The root mean square of all the frequencies at Γ, with the three acoustic ones as zero, is 429 cm⁻¹."]}, "run_times": {"this_calculation": ["Our DFT code, RPBE DFPT Γ-point phonons with their ground state (16 atoms, 80 k-points): 52 s on 16 vCPUs (AMD EPYC)."]}}